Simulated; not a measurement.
{"formula": "La2IrB10", "space_group": "Pbam", "property": "plasma frequency and Fermi velocity", "method": {"name": "r²SCAN", "program": "The DFT code and BoltzTraP2 26.3.1", "known_error": "In our tests on 28 metals, its plasma frequencies missed the measured ones by 13% in the median and were mostly too high, most of all in the magnets Fe and FeSn, at 1.7 and 2.6 times the measured."}, "notes": ["BoltzTraP2 interpolated the bands from 336 irreducible k-points. The sums over the Fermi surface are at 300 K, without spin–orbit coupling. The plasma frequency is Drude's, unscreened. All electrons are taken to have one mean free path λ, which isn't calculated. Correlations that make electrons heavier are left out."], "structure": {"cell": {"a": 5.779, "b": 11.531, "c": 4.252}, "sites": [["La", "4g", 0.2094, 0.3664, 0], ["Ir", "2b", 0, 0, 0.5], ["B", "4h", 0.0553, 0.1924, 0.5], ["B", "4h", 0.1201, 0.5435, 0.5], ["B", "4h", 0.1395, 0.6967, 0.5], ["B", "8i", 0.2167, 0.1176, 0.201]], "relaxed_in": "r²SCAN", "starting_structure": "a calculated one from the Alexandria database"}, "values": {"plasma_frequency_eV": 3.2, "rms_fermi_velocity_1e5_m_per_s": 5.2, "resistivity_times_mean_free_path_1e-16_ohm_m2": 25.7, "lowest_plasma_frequency_eV": 2.8, "highest_plasma_frequency_eV": 3.87, "resistivity_times_mean_free_path_along_best_axis_1e-16_ohm_m2": 18.5, "resistivity_times_mean_free_path_along_worst_axis_1e-16_ohm_m2": 33.6}, "ground_state": {"method": "r²SCAN", "program": "dft", "energy_above_hull_meV_per_atom": 0, "magnetic_order": "none"}, "notes_on_the_results": {"notes": ["The plasma frequency is 3.87 eV along c, 2.80 along a and 2.80 along b, with a root mean square of 3.20. On their own k-mesh, these sums have 0.16 states per eV and atom at the Fermi level.", "The resistivity times λ is 18.5 × 10⁻¹⁶ Ω m² along c, 30.3 along a and 33.6 along b, with a harmonic mean of 25.7."]}, "run_times": {"this_property": ["r²SCAN single point with band energies, 5 runs (26 atoms, 180 k-points): from 16 s (bands at 56 k-points) to 63 s (bands at 320 k-points) on 16 vCPUs, summing to 2.6 min.", "BoltzTraP2, band interpolation and Boltzmann transport, 3 runs (26 atoms, 6 bands): from 3 s (56 irreducible k-points) to 3 s (336 irreducible k-points) on 4 vCPUs (AMD EPYC), summing to 9 s.", "Together these used 43 vCPU-minutes."]}}